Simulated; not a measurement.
{"series": "on α-cristobalite SiO₂(101) with 4.9 single silanols per nm²: first AlMe₂Cl monomer binds at O–H and loses Me as CH₄; and in this step HY replaces the grafted group's Me with Y, releasing CH₄", "what_changes": "the molecule HY", "about": "These values are gathered from the members' own records, and the series may have further members that aren't given here. A pair of members is compared in the methods that have both. The methods disagree on it if two put it in opposite orders, each by more than any stated margin, and it's otherwise too close to tell if one is within that margin. Signs are counted likewise. A percentage is null where the mean size is within the margin. Agreement between methods doesn't show that they're right.", "quantities": [{"quantity": "the barrier from the lowest earlier minimum on the surface to the saddle, in eV", "methods_and_checks": ["Plane-wave PAW DFT on slabs in the DFT code, with no zero-point terms. A learned potential proposed the structures, r²SCAN+rVV10 converged them, and any other method is a single point on those. This sort of step missed our check against measurements. Against 4 measured apparent activation energies, of silanes with silica's OH and of water with Al–CH₃, with zero-point terms added, r²SCAN+rVV10 was off by 0.27 eV on average (31% of their mean size), and too low in 2. On the same structures the error was 0.26 eV (30%) in HSE06-D3(BJ), 0.28 eV (33%) in rev-vdW-DF2, 0.48 eV (56%) in RPBE. Of 5 differences over 0.3 eV between those cases, r²SCAN+rVV10 had the right sign in 3, and was off by 0.45 eV (55%) on average. One reference was measured in supercritical CO₂, and one is our slope through two measured rates. No barrier of a metal precursor, or on a nitride, was checked. As a rough test of energies, one molecule's ligand exchanges in r²SCAN+rVV10 released this share of a whole cycle's measured heat, which includes the film's condensation: 72% for Al₂O₃. RPBE has no dispersion term, so can put a state that dispersion binds, as it does a large adsorbed molecule, far too high. The methods' agreement is therefore also counted without it. A value “on a cluster” is a hybrid's on the slab, corrected to the named method on a cluster that is cut from it, and so isn't independent of that hybrid's."], "members": [{"member": "H₂O", "r²SCAN+rVV10": 1.12, "CCSD(T) on a cluster": 1.36, "HSE06-D3(BJ)": 1.21, "rev-vdW-DF2": 1.09, "RPBE": 1.21, "ωB97M-V": 1.35}, {"member": "NH₃", "r²SCAN+rVV10": 1.29, "CCSD(T) on a cluster": 1.49, "HSE06-D3(BJ)": 1.37, "rev-vdW-DF2": 1.25, "RPBE": 1.38, "ωB97M-V": 1.47}], "agreement": {"margin": 0.03, "all methods but CCSD(T) on a cluster and RPBE": {"on_each_member's_sign": {"agree": 2, "disagree": 0}, "on_each_pair's_order": {"agree": 1, "disagree": 0}}, "all methods": {"on_each_member's_sign": {"agree": 2, "disagree": 0}, "on_each_pair's_order": {"agree": 1, "disagree": 0}}, "HSE06-D3(BJ) against r²SCAN+rVV10": {"on_each_member's_sign": {"agree": 2, "disagree": 0}, "on_each_pair's_order": {"agree": 1, "disagree": 0}, "mean_difference": 0.085, "mean_absolute_difference_as_percent_of_the_mean_size": 7.1, "mean_absolute_difference_in_changes_between_members_as_percent_of_their_mean_size": 5.9}, "rev-vdW-DF2 against r²SCAN+rVV10": {"on_each_member's_sign": {"agree": 2, "disagree": 0}, "on_each_pair's_order": {"agree": 1, "disagree": 0}, "mean_difference": -0.035, "mean_absolute_difference_as_percent_of_the_mean_size": 2.9, "mean_absolute_difference_in_changes_between_members_as_percent_of_their_mean_size": 5.9}, "ωB97M-V against r²SCAN+rVV10": {"on_each_member's_sign": {"agree": 2, "disagree": 0}, "on_each_pair's_order": {"agree": 1, "disagree": 0}, "mean_difference": 0.205, "mean_absolute_difference_as_percent_of_the_mean_size": 17.0, "mean_absolute_difference_in_changes_between_members_as_percent_of_their_mean_size": 29.4}, "CCSD(T) on a cluster against r²SCAN+rVV10": {"on_each_member's_sign": {"agree": 2, "disagree": 0}, "on_each_pair's_order": {"agree": 1, "disagree": 0}, "mean_difference": 0.22, "mean_absolute_difference_as_percent_of_the_mean_size": 18.3, "mean_absolute_difference_in_changes_between_members_as_percent_of_their_mean_size": 23.5}, "RPBE against r²SCAN+rVV10": {"on_each_member's_sign": {"agree": 2, "disagree": 0}, "on_each_pair's_order": {"agree": 1, "disagree": 0}, "mean_difference": 0.09, "mean_absolute_difference_as_percent_of_the_mean_size": 7.5, "mean_absolute_difference_in_changes_between_members_as_percent_of_their_mean_size": 0.0}}}, {"quantity": "the largest rise on the whole way from the reactants to the products, any desorption included, in eV", "methods_and_checks": ["Plane-wave PAW DFT on slabs in the DFT code, with no zero-point terms. A learned potential proposed the structures, r²SCAN+rVV10 converged them, and any other method is a single point on those. This sort of step missed our check against measurements. Against 4 measured apparent activation energies, of silanes with silica's OH and of water with Al–CH₃, with zero-point terms added, r²SCAN+rVV10 was off by 0.27 eV on average (31% of their mean size), and too low in 2. On the same structures the error was 0.26 eV (30%) in HSE06-D3(BJ), 0.28 eV (33%) in rev-vdW-DF2, 0.48 eV (56%) in RPBE. Of 5 differences over 0.3 eV between those cases, r²SCAN+rVV10 had the right sign in 3, and was off by 0.45 eV (55%) on average. One reference was measured in supercritical CO₂, and one is our slope through two measured rates. No barrier of a metal precursor, or on a nitride, was checked. As a rough test of energies, one molecule's ligand exchanges in r²SCAN+rVV10 released this share of a whole cycle's measured heat, which includes the film's condensation: 72% for Al₂O₃. RPBE has no dispersion term, so can put a state that dispersion binds, as it does a large adsorbed molecule, far too high. The methods' agreement is therefore also counted without it. A value “on a cluster” is a hybrid's on the slab, corrected to the named method on a cluster that is cut from it, and so isn't independent of that hybrid's."], "members": [{"member": "H₂O", "r²SCAN+rVV10": 1.12, "CCSD(T) on a cluster": 1.36, "HSE06-D3(BJ)": 1.21, "rev-vdW-DF2": 1.09, "RPBE": 1.21, "ωB97M-V": 1.35}, {"member": "NH₃", "r²SCAN+rVV10": 1.29, "CCSD(T) on a cluster": 1.49, "HSE06-D3(BJ)": 1.37, "rev-vdW-DF2": 1.25, "RPBE": 1.38, "ωB97M-V": 1.47}], "agreement": {"margin": 0.03, "all methods but CCSD(T) on a cluster and RPBE": {"on_each_member's_sign": {"agree": 2, "disagree": 0}, "on_each_pair's_order": {"agree": 1, "disagree": 0}}, "all methods": {"on_each_member's_sign": {"agree": 2, "disagree": 0}, "on_each_pair's_order": {"agree": 1, "disagree": 0}}, "HSE06-D3(BJ) against r²SCAN+rVV10": {"on_each_member's_sign": {"agree": 2, "disagree": 0}, "on_each_pair's_order": {"agree": 1, "disagree": 0}, "mean_difference": 0.085, "mean_absolute_difference_as_percent_of_the_mean_size": 7.1, "mean_absolute_difference_in_changes_between_members_as_percent_of_their_mean_size": 5.9}, "rev-vdW-DF2 against r²SCAN+rVV10": {"on_each_member's_sign": {"agree": 2, "disagree": 0}, "on_each_pair's_order": {"agree": 1, "disagree": 0}, "mean_difference": -0.035, "mean_absolute_difference_as_percent_of_the_mean_size": 2.9, "mean_absolute_difference_in_changes_between_members_as_percent_of_their_mean_size": 5.9}, "ωB97M-V against r²SCAN+rVV10": {"on_each_member's_sign": {"agree": 2, "disagree": 0}, "on_each_pair's_order": {"agree": 1, "disagree": 0}, "mean_difference": 0.205, "mean_absolute_difference_as_percent_of_the_mean_size": 17.0, "mean_absolute_difference_in_changes_between_members_as_percent_of_their_mean_size": 29.4}, "CCSD(T) on a cluster against r²SCAN+rVV10": {"on_each_member's_sign": {"agree": 2, "disagree": 0}, "on_each_pair's_order": {"agree": 1, "disagree": 0}, "mean_difference": 0.22, "mean_absolute_difference_as_percent_of_the_mean_size": 18.3, "mean_absolute_difference_in_changes_between_members_as_percent_of_their_mean_size": 23.5}, "RPBE against r²SCAN+rVV10": {"on_each_member's_sign": {"agree": 2, "disagree": 0}, "on_each_pair's_order": {"agree": 1, "disagree": 0}, "mean_difference": 0.09, "mean_absolute_difference_as_percent_of_the_mean_size": 7.5, "mean_absolute_difference_in_changes_between_members_as_percent_of_their_mean_size": 0.0}}}, {"quantity": "the saddle's energy from the gas, in eV", "methods_and_checks": ["Plane-wave PAW DFT on slabs in the DFT code, with no zero-point terms. A learned potential proposed the structures, r²SCAN+rVV10 converged them, and any other method is a single point on those. This sort of step missed our check against measurements. Against 4 measured apparent activation energies, of silanes with silica's OH and of water with Al–CH₃, with zero-point terms added, r²SCAN+rVV10 was off by 0.27 eV on average (31% of their mean size), and too low in 2. On the same structures the error was 0.26 eV (30%) in HSE06-D3(BJ), 0.28 eV (33%) in rev-vdW-DF2, 0.48 eV (56%) in RPBE. Of 5 differences over 0.3 eV between those cases, r²SCAN+rVV10 had the right sign in 3, and was off by 0.45 eV (55%) on average. One reference was measured in supercritical CO₂, and one is our slope through two measured rates. No barrier of a metal precursor, or on a nitride, was checked. As a rough test of energies, one molecule's ligand exchanges in r²SCAN+rVV10 released this share of a whole cycle's measured heat, which includes the film's condensation: 72% for Al₂O₃. RPBE has no dispersion term, so can put a state that dispersion binds, as it does a large adsorbed molecule, far too high. The methods' agreement is therefore also counted without it. A value “on a cluster” is a hybrid's on the slab, corrected to the named method on a cluster that is cut from it, and so isn't independent of that hybrid's."], "members": [{"member": "H₂O", "r²SCAN+rVV10": 0.0, "CCSD(T) on a cluster": 0.33, "HSE06-D3(BJ)": 0.11, "rev-vdW-DF2": 0.07, "RPBE": 0.4, "ωB97M-V": 0.31}, {"member": "NH₃", "r²SCAN+rVV10": 0.03, "CCSD(T) on a cluster": 0.28, "HSE06-D3(BJ)": 0.08, "rev-vdW-DF2": 0.07, "RPBE": 0.38, "ωB97M-V": 0.27}], "agreement": {"margin": 0.03, "all methods but CCSD(T) on a cluster and RPBE": {"on_each_member's_sign": {"agree": 0, "disagree": 0, "too_close_to_tell": 2}, "on_each_pair's_order": {"agree": 0, "disagree": 0, "too_close_to_tell": 1}}, "all methods": {"on_each_member's_sign": {"agree": 0, "disagree": 0, "too_close_to_tell": 2}, "on_each_pair's_order": {"agree": 0, "disagree": 0, "too_close_to_tell": 1}}, "HSE06-D3(BJ) against r²SCAN+rVV10": {"on_each_member's_sign": {"agree": 0, "disagree": 0, "too_close_to_tell": 2}, "on_each_pair's_order": {"agree": 0, "disagree": 0, "too_close_to_tell": 1}, "mean_difference": 0.08, "mean_absolute_difference_as_percent_of_the_mean_size": null, "mean_absolute_difference_in_changes_between_members_as_percent_of_their_mean_size": null}, "rev-vdW-DF2 against r²SCAN+rVV10": {"on_each_member's_sign": {"agree": 0, "disagree": 0, "too_close_to_tell": 2}, "on_each_pair's_order": {"agree": 0, "disagree": 0, "too_close_to_tell": 1}, "mean_difference": 0.055, "mean_absolute_difference_as_percent_of_the_mean_size": null, "mean_absolute_difference_in_changes_between_members_as_percent_of_their_mean_size": null}, "ωB97M-V against r²SCAN+rVV10": {"on_each_member's_sign": {"agree": 0, "disagree": 0, "too_close_to_tell": 2}, "on_each_pair's_order": {"agree": 0, "disagree": 0, "too_close_to_tell": 1}, "mean_difference": 0.275, "mean_absolute_difference_as_percent_of_the_mean_size": null, "mean_absolute_difference_in_changes_between_members_as_percent_of_their_mean_size": null}, "CCSD(T) on a cluster against r²SCAN+rVV10": {"on_each_member's_sign": {"agree": 0, "disagree": 0, "too_close_to_tell": 2}, "on_each_pair's_order": {"agree": 0, "disagree": 0, "too_close_to_tell": 1}, "mean_difference": 0.29, "mean_absolute_difference_as_percent_of_the_mean_size": null, "mean_absolute_difference_in_changes_between_members_as_percent_of_their_mean_size": null}, "RPBE against r²SCAN+rVV10": {"on_each_member's_sign": {"agree": 0, "disagree": 0, "too_close_to_tell": 2}, "on_each_pair's_order": {"agree": 0, "disagree": 0, "too_close_to_tell": 1}, "mean_difference": 0.375, "mean_absolute_difference_as_percent_of_the_mean_size": null, "mean_absolute_difference_in_changes_between_members_as_percent_of_their_mean_size": null}}}, {"quantity": "the adsorption energy, in eV", "methods_and_checks": ["Plane-wave PAW DFT on slabs in the DFT code, with no zero-point terms. A learned potential proposed the structures, r²SCAN+rVV10 converged them, and any other method is a single point on those. This sort of step missed our check against measurements. Against 4 measured apparent activation energies, of silanes with silica's OH and of water with Al–CH₃, with zero-point terms added, r²SCAN+rVV10 was off by 0.27 eV on average (31% of their mean size), and too low in 2. On the same structures the error was 0.26 eV (30%) in HSE06-D3(BJ), 0.28 eV (33%) in rev-vdW-DF2, 0.48 eV (56%) in RPBE. Of 5 differences over 0.3 eV between those cases, r²SCAN+rVV10 had the right sign in 3, and was off by 0.45 eV (55%) on average. One reference was measured in supercritical CO₂, and one is our slope through two measured rates. No barrier of a metal precursor, or on a nitride, was checked. As a rough test of energies, one molecule's ligand exchanges in r²SCAN+rVV10 released this share of a whole cycle's measured heat, which includes the film's condensation: 72% for Al₂O₃. RPBE has no dispersion term, so can put a state that dispersion binds, as it does a large adsorbed molecule, far too high. The methods' agreement is therefore also counted without it. A value “on a cluster” is a hybrid's on the slab, corrected to the named method on a cluster that is cut from it, and so isn't independent of that hybrid's."], "members": [{"member": "H₂O", "note": "In its adsorbed state a bond of the surface's own has already changed.", "r²SCAN+rVV10": -1.13, "CCSD(T) on a cluster": -1.03, "HSE06-D3(BJ)": -1.1, "rev-vdW-DF2": -1.02, "RPBE": -0.81, "ωB97M-V": -1.04}, {"member": "NH₃", "note": "In its adsorbed state a bond of the surface's own has already changed.", "r²SCAN+rVV10": -1.26, "CCSD(T) on a cluster": -1.2, "HSE06-D3(BJ)": -1.29, "rev-vdW-DF2": -1.18, "RPBE": -1.0, "ωB97M-V": -1.2}], "agreement": {"margin": 0.03, "all methods but CCSD(T) on a cluster and RPBE": {"on_each_member's_sign": {"agree": 2, "disagree": 0}, "on_each_pair's_order": {"agree": 1, "disagree": 0}}, "all methods": {"on_each_member's_sign": {"agree": 2, "disagree": 0}, "on_each_pair's_order": {"agree": 1, "disagree": 0}}, "HSE06-D3(BJ) against r²SCAN+rVV10": {"on_each_member's_sign": {"agree": 2, "disagree": 0}, "on_each_pair's_order": {"agree": 1, "disagree": 0}, "mean_difference": 0.0, "mean_absolute_difference_as_percent_of_the_mean_size": 2.5, "mean_absolute_difference_in_changes_between_members_as_percent_of_their_mean_size": 46.2}, "rev-vdW-DF2 against r²SCAN+rVV10": {"on_each_member's_sign": {"agree": 2, "disagree": 0}, "on_each_pair's_order": {"agree": 1, "disagree": 0}, "mean_difference": 0.095, "mean_absolute_difference_as_percent_of_the_mean_size": 7.9, "mean_absolute_difference_in_changes_between_members_as_percent_of_their_mean_size": 23.1}, "ωB97M-V against r²SCAN+rVV10": {"on_each_member's_sign": {"agree": 2, "disagree": 0}, "on_each_pair's_order": {"agree": 1, "disagree": 0}, "mean_difference": 0.075, "mean_absolute_difference_as_percent_of_the_mean_size": 6.3, "mean_absolute_difference_in_changes_between_members_as_percent_of_their_mean_size": 23.1}, "CCSD(T) on a cluster against r²SCAN+rVV10": {"on_each_member's_sign": {"agree": 2, "disagree": 0}, "on_each_pair's_order": {"agree": 1, "disagree": 0}, "mean_difference": 0.08, "mean_absolute_difference_as_percent_of_the_mean_size": 6.7, "mean_absolute_difference_in_changes_between_members_as_percent_of_their_mean_size": 30.8}, "RPBE against r²SCAN+rVV10": {"on_each_member's_sign": {"agree": 2, "disagree": 0}, "on_each_pair's_order": {"agree": 1, "disagree": 0}, "mean_difference": 0.29, "mean_absolute_difference_as_percent_of_the_mean_size": 24.3, "mean_absolute_difference_in_changes_between_members_as_percent_of_their_mean_size": 46.2}}}, {"quantity": "the reaction energy, in eV", "methods_and_checks": ["Plane-wave PAW DFT on slabs in the DFT code, with no zero-point terms. A learned potential proposed the structures, r²SCAN+rVV10 converged them, and any other method is a single point on those. This sort of step missed our check against measurements. Against 4 measured apparent activation energies, of silanes with silica's OH and of water with Al–CH₃, with zero-point terms added, r²SCAN+rVV10 was off by 0.27 eV on average (31% of their mean size), and too low in 2. On the same structures the error was 0.26 eV (30%) in HSE06-D3(BJ), 0.28 eV (33%) in rev-vdW-DF2, 0.48 eV (56%) in RPBE. Of 5 differences over 0.3 eV between those cases, r²SCAN+rVV10 had the right sign in 3, and was off by 0.45 eV (55%) on average. One reference was measured in supercritical CO₂, and one is our slope through two measured rates. No barrier of a metal precursor, or on a nitride, was checked. As a rough test of energies, one molecule's ligand exchanges in r²SCAN+rVV10 released this share of a whole cycle's measured heat, which includes the film's condensation: 72% for Al₂O₃. RPBE has no dispersion term, so can put a state that dispersion binds, as it does a large adsorbed molecule, far too high. The methods' agreement is therefore also counted without it. A value “on a cluster” is a hybrid's on the slab, corrected to the named method on a cluster that is cut from it, and so isn't independent of that hybrid's."], "members": [{"member": "H₂O", "r²SCAN+rVV10": -1.67, "HSE06-D3(BJ)": -1.55, "rev-vdW-DF2": -1.57, "RPBE": -1.55, "ωB97M-V": -1.6}, {"member": "NH₃", "r²SCAN+rVV10": -1.11, "HSE06-D3(BJ)": -1.03, "rev-vdW-DF2": -1.04, "RPBE": -0.93, "ωB97M-V": -1.01}], "agreement": {"margin": 0.03, "all methods but RPBE": {"on_each_member's_sign": {"agree": 2, "disagree": 0}, "on_each_pair's_order": {"agree": 1, "disagree": 0}}, "all methods": {"on_each_member's_sign": {"agree": 2, "disagree": 0}, "on_each_pair's_order": {"agree": 1, "disagree": 0}}, "HSE06-D3(BJ) against r²SCAN+rVV10": {"on_each_member's_sign": {"agree": 2, "disagree": 0}, "on_each_pair's_order": {"agree": 1, "disagree": 0}, "mean_difference": 0.1, "mean_absolute_difference_as_percent_of_the_mean_size": 7.2, "mean_absolute_difference_in_changes_between_members_as_percent_of_their_mean_size": 7.1}, "rev-vdW-DF2 against r²SCAN+rVV10": {"on_each_member's_sign": {"agree": 2, "disagree": 0}, "on_each_pair's_order": {"agree": 1, "disagree": 0}, "mean_difference": 0.085, "mean_absolute_difference_as_percent_of_the_mean_size": 6.1, "mean_absolute_difference_in_changes_between_members_as_percent_of_their_mean_size": 5.4}, "ωB97M-V against r²SCAN+rVV10": {"on_each_member's_sign": {"agree": 2, "disagree": 0}, "on_each_pair's_order": {"agree": 1, "disagree": 0}, "mean_difference": 0.085, "mean_absolute_difference_as_percent_of_the_mean_size": 6.1, "mean_absolute_difference_in_changes_between_members_as_percent_of_their_mean_size": 5.4}, "RPBE against r²SCAN+rVV10": {"on_each_member's_sign": {"agree": 2, "disagree": 0}, "on_each_pair's_order": {"agree": 1, "disagree": 0}, "mean_difference": 0.15, "mean_absolute_difference_as_percent_of_the_mean_size": 10.8, "mean_absolute_difference_in_changes_between_members_as_percent_of_their_mean_size": 10.7}}}]}